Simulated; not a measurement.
{"formula": "Fe(SeO4)F", "space_group": "C2/c", "property": "band gap and magnetic moments under pressure", "method": {"name": "r²SCAN+U (U = 2.5 eV on Fe), from cells of slightly less and more volume with the shape and atoms relaxed, at 0 K", "program": "dft", "known_error": "In our tests of r²SCAN on nine mostly stiff crystals without moments, the gap's dE/d ln V was on average 1.0 eV from the measured one and its dE/dP 7 meV per GPa, though a soft crystal's error per GPa can be many times that, and those tests say nothing of a magnet's slopes."}, "notes": ["The remaining notes are on the crystal's structure and ground state.", "In our tests on oxides, the gap in r²SCAN with a U missed measured ones by 0.5 eV on average, and was about as often too wide as too narrow.", "r²SCAN+U can choose the wrong magnetic order, or give one to a crystal that really has none."], "caution": "Some of these results are doubtful; see the notes after them.", "values": {"gap_slope_with_pressure_meV_per_GPa": 7.5, "gap_slope_with_log_volume_eV": -0.35, "least_direct_gap_slope_with_log_volume_eV": -0.35, "log_moment_slope_with_log_volume": 0.01, "hydrostatic_bulk_modulus_GPa": 47.6}, "structure": {"cell": {"a": 7.587, "b": 7.308, "c": 7.513, "beta": 120.13}, "sites": [["Fe", "4a", 0, 0, 0], ["Se", "4e", 0, 0.3881, 0.25], ["O", "8f", 0.0185, 0.2639, 0.4416], ["O", "8f", 0.1975, 0.4757, 0.8385], ["F", "4e", 0, 0.9303, 0.25]], "relaxed_in": "r²SCAN+U (U = 2.5 eV on Fe)", "starting_structure": "a calculated one, made by putting other elements into a structure from the Materials Project or the Crystallography Open Database and relaxing it with the learned potential PET-OMat"}, "ground_state": {"method": "r²SCAN+U", "program": "dft", "energy_above_hull_meV_per_atom": 0, "band_gap_eV": 2.81, "magnetic_order": "antiferromagnetic"}, "notes_on_the_results": {"notes": ["With 2% less and more volume (steps of 0.02 in ln V), and the shape and atoms relaxed, in the same magnetic order, the pressure changes by +1.01 and −0.89 GPa, which is a bulk modulus of 47.6 GPa. Each 1% of volume changes a by 0.04%, b by 0.80% and c by 0.11%, and the angles too.", "The r²SCAN+U gap changes by +7 meV when squeezed and by −7 meV when stretched, so dE/d ln V is −0.35 eV and dE/dP is 7.5 meV per GPa.", "The gap stays direct, so the least direct gap has nearly the same slope.", "The integral of the spin density's size, which is 0.68 μB per atom, changes by −0.01% when squeezed and by +0.01% when stretched, so d ln m/d ln V is 0.01.", "A slope of under 1 eV in the volume is within the method's error, so even its sign is unsure."]}, "run_times": {"this_property": ["r²SCAN+U relaxation in a fixed cell, 7 runs (28 atoms, 5×5×5 k-mesh, spin-polarised): from 25 s (1 step) to 55 s (5 steps) on 16 vCPUs (AMD EPYC), summing to 4.7 min.", "r²SCAN+U single point with band energies, 3 runs (28 atoms, 5×5×5 k-mesh, bands at 55 k-points, spin-polarised): 27 to 32 s each on 16 vCPUs (AMD EPYC), summing to 89 s.", "Together these used 99 vCPU-minutes."]}}